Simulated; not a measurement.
{"formula": "Al(OH)2Br·2H2O", "space_group": "C2/c", "property": "electronic permittivity and Born charges", "method": {"name": "HSE06 perturbation theory, with the ions held, on the structure from r²SCAN+rVV10", "program": "dft", "known_error": "In our tests of HSE06 on 19 crystals without moments, the electronic permittivity was typically 2% from the measured one, and at worst 35% too low, but no tested crystal was molecular or hydrogen-bonded."}, "notes": ["The indices and the reflectance, at normal incidence, hold well below the gap and above the vibrations, and the polarisability is by Clausius and Mossotti's relation. A single permittivity is a mean over directions, and the single index and the reflectance follow from the mean electronic permittivity. The principal indices are listed lowest first, and the birefringence is their spread.", "Tensors have x along a and y in the plane of a and b, and a Born tensor is that of the atom at its site's listed position, with a row for each direction of the field. An element's sites are numbered in the structure's order.", "The structure's stability wasn't tested in HSE06.", "The remaining notes are on the crystal's structure and ground state.", "The gap in r²SCAN+rVV10 is typically 20 to 30% too narrow, by our tests."], "structure": {"cell": {"a": 9.068, "b": 13.168, "c": 5.142, "beta": 122.93}, "sites": [["Al", "4e", 0, 0.0502, 0.25], ["O", "8f", 0.1312, 0.0403, 0.6764], ["O", "8f", 0.1448, 0.1639, 0.2708], ["H", "8f", 0.0902, 0.2162, 0.1094], ["H", "8f", 0.2386, 0.0741, 0.8271], ["H", "8f", 0.2576, 0.1493, 0.2962], ["Br", "4e", 0, 0.6553, 0.25]], "relaxed_in": "r²SCAN+rVV10", "starting_structure": "a measured one from the Crystallography Open Database"}, "values": {"electronic_permittivity": 2.4, "refractive_index": 1.55, "principal_refractive_indices": [1.528, 1.53, 1.587], "birefringence": 0.059, "reflectance_below_the_gap": 0.046, "electronic_polarisability_Å3_per_formula_unit": 9.78, "electronic_permittivity_tensor": [[2.48, 0, 0.07], [0, 2.34, 0], [0.07, 0, 2.38]], "born_charges_e": [{"site": "Al", "mean": 2.95, "tensor": [[2.96, 0, -0.14], [0, 2.96, 0], [-0.3, 0, 2.92]]}, {"site": "O1", "mean": -1.47, "tensor": [[-1.38, -0.25, -0.06], [-0.27, -1.34, -0.06], [-0.05, -0.08, -1.67]]}, {"site": "O2", "mean": -1.18, "tensor": [[-1.36, -0.12, -0.08], [-0.15, -1.25, 0.22], [-0.02, 0.26, -0.95]]}, {"site": "H1", "mean": 0.6, "tensor": [[0.29, -0.02, 0.01], [-0.03, 0.8, -0.44], [0.02, -0.44, 0.73]]}, {"site": "H2", "mean": 0.54, "tensor": [[0.48, 0.14, 0.23], [0.14, 0.47, 0.23], [0.23, 0.22, 0.67]]}, {"site": "H3", "mean": 0.6, "tensor": [[1.14, -0.06, 0.04], [0.02, 0.33, 0.05], [0.04, 0.05, 0.32]]}, {"site": "Br", "mean": -1.14, "tensor": [[-1.3, 0, -0.12], [0, -0.98, 0], [-0.14, 0, -1.13]]}]}, "ground_state": {"method": "r²SCAN+rVV10", "program": "dft", "energy_above_hull_meV_per_atom": 3, "magnetic_order": "none"}, "run_times": {"this_property": ["HSE06 single point (24 atoms, 12 k-points): 11 s on 16 vCPUs (Intel Xeon).", "HSE06 DFPT permittivity and Born charges with their ground state (24 atoms, 12 k-points, further k-points of its own for the field's response): 54 s on 16 vCPUs (Intel Xeon).", "Together these used 17 vCPU-minutes."]}}